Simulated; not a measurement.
{"formula": "CaBi2O6", "space_group": "P-31m", "property": "lattice thermal conductivity", "of": {"temperature_K": 300}, "method": {"name": "the phonons' Boltzmann equation with three-phonon, four-phonon and isotope scattering, and wave-like tunnelling between branches, on forces from r²SCAN", "program": "The DFT code, phono3py 4.13 and FourPhonon 1.3, with our own scripts for the force constants", "known_error": "In our test of r²SCAN near 300 K on 44 crystals that are bonded in three dimensions, it lay typically 13% above single crystals' measured values and 50% above polycrystals', and one in ten was off by a factor of 2."}, "notes": ["The crystal is taken as perfectly ordered, and any mixing of its elements on one kind of site, as in a solid solution, would usually lower the conductivity, and greatly if their masses differ widely.", "The conductivity is a mean over directions, for the perfect lattice as it is at 0 K, whether or not that survives to this temperature.", "The force constants were fitted to the forces in 100 randomly displaced supercells, with Born charges found by perturbation theory with r²SCAN.", "The strongest bonds set the cubic forces' share, which says little of a loosely held atom.", "The carriers' medians are weighted by the heat that each mode carries, and that of the free path needn't be the product of the other two. These medians follow whichever modes still carry the heat, so more scattering can raise them.", "The carriers' speed along a direction is only its part that way, and the figures that name no direction are of the mean.", "Branches are counted from the lowest at each wavevector.", "The phonons' mesh has 1,331 wavevectors, and a listed mode's share of the heat is that of all its equivalent wavevectors together. The modes nearest Γ also stand for the longer waves that the mesh misses, so their shares, and those of the lowest frequencies, depend on the mesh.", "Tunnelling between branches is in the conductivity, and is left out of the shares of the heat and of the medians.", "The grains' walls are taken to scatter every phonon. The values by axis within one grain have the bulk crystal's tunnelling.", "Wavevectors q are in the reciprocal axes of the conventional cell.", "The vibrations are calculated without spin–orbit coupling, which can shift them with such heavy atoms.", "The remaining notes are on the crystal's structure and ground state.", "The gap in r²SCAN is typically 20 to 30% too narrow, by our tests."], "caution": "The crystal's structure or ground state is in some doubt; see the notes after the results.", "values": {"conductivity_W_per_m_K": 6.7, "conductivity_by_axis_W_per_m_K": {"a": 8.2, "b": 8.2, "c": 3.8}, "isotopically_pure_conductivity_W_per_m_K": 6.8, "conductivity_in_100_nm_grains_W_per_m_K": 4.5, "conductivity_by_axis_within_one_100_nm_grain_W_per_m_K": {"a": 5.4, "b": 5.4, "c": 2.7}, "frequency_below_which_heat_is_carried_in_100_nm_grains_cm-1": {"50%": 86, "90%": 215}, "percent_of_heat_by_the_lowest_three_branches_in_100_nm_grains": 46, "lattice_thermal_diffusivity_mm2_per_s": 3.0, "isochoric_heat_capacity_MJ_per_m3_K": 2.23, "heat_carriers": {"median_free_path_nm": 36, "median_speed_km_per_s": 2.3, "median_lifetime_ps": 14, "percent_of_heat_capacity_that_carries_half_the_heat": 1.7}, "heat_carriers_along_the_best_direction": {"median_speed_km_per_s": 2.1, "median_lifetime_ps": 14, "percent_of_heat_capacity_that_carries_half_the_heat": 0.92}, "heat_carriers_along_the_worst_direction": {"median_speed_km_per_s": 1.3, "median_lifetime_ps": 14, "percent_of_heat_capacity_that_carries_half_the_heat": 0.96}, "frequency_below_which_heat_is_carried_cm-1": {"50%": 64, "90%": 183}, "percent_of_heat_by_frequency_cm-1": {"0 to 50": 37, "50 to 100": 33, "100 to 150": 14, "150 to 200": 8, "200 to 250": 3, "250 to 300": 1, "over 300": 4}, "percent_of_heat_by_branch": {"1": 21, "2": 15, "3": 22, "4": 24, "5": 3, "6": 2, "7 to 27": 13}, "modes_that_carry_the_most_heat": [{"branch": 3, "at": "q = (1/11, 0, 0)", "equivalent_wavevectors": 6, "frequency_cm-1": 34, "speed_km_per_s": 5.2, "lifetime_ps": 66, "percent_of_heat": 6.9}, {"branch": 1, "at": "q = (1/11, 0, 1/11)", "equivalent_wavevectors": 12, "frequency_cm-1": 21, "speed_km_per_s": 2.3, "lifetime_ps": 97, "percent_of_heat": 3.5}, {"branch": 1, "at": "q = (1/11, 0, 0)", "equivalent_wavevectors": 6, "frequency_cm-1": 15, "speed_km_per_s": 2.3, "lifetime_ps": 170, "percent_of_heat": 3.4}, {"branch": 3, "at": "q = (1/11, 0, 1/11)", "equivalent_wavevectors": 12, "frequency_cm-1": 40, "speed_km_per_s": 4.6, "lifetime_ps": 17, "percent_of_heat": 2.4}, {"branch": 3, "at": "q = (1/11, 1/11, 1/11)", "equivalent_wavevectors": 6, "frequency_cm-1": 58, "speed_km_per_s": 4.5, "lifetime_ps": 34, "percent_of_heat": 1.8}, {"branch": 2, "at": "q = (1/11, 0, 1/11)", "equivalent_wavevectors": 12, "frequency_cm-1": 22, "speed_km_per_s": 2.5, "lifetime_ps": 42, "percent_of_heat": 1.8}, {"branch": 3, "at": "q = (1/11, 1/11, 0)", "equivalent_wavevectors": 6, "frequency_cm-1": 58, "speed_km_per_s": 5.0, "lifetime_ps": 23, "percent_of_heat": 1.6}, {"branch": 2, "at": "q = (2/11, −1/11, 1/11)", "equivalent_wavevectors": 6, "frequency_cm-1": 29, "speed_km_per_s": 2.2, "lifetime_ps": 120, "percent_of_heat": 1.6}], "heat_capacity_weighted_anharmonic_linewidth_percent_of_frequency": 1.5, "cubic_forces_at_classical_thermal_displacements_percent_of_harmonic": 15, "four_phonon_percent_of_heat_carrying_phonons_scattering": 4, "tunnelling_percent_of_conductivity": 3}, "structure": {"cell": {"a": 5.534, "c": 5}, "sites": [["Ca", "1a", 0, 0, 0], ["Bi", "2d", "1/3", "2/3", 0.5], ["O", "6k", 0.36, 0, 0.2713]], "relaxed_in": "r²SCAN", "starting_structure": "a calculated one from the Open Quantum Materials Database"}, "ground_state": {"method": "r²SCAN", "program": "dft", "energy_above_hull_meV_per_atom": 28, "magnetic_order": "none"}, "notes_on_the_results": {"notes": ["The conductivity would be 4% higher without four-phonon scattering, and 1% higher in the relaxation-time approximation.", "Our own correction for the longest sound waves, which phono3py's mesh samples poorly, gives 9% of the conductivity.", "Tunnelling isn't calculated again for the mean values without four-phonon scattering, with one isotope of each element and in grains, but is held at 0.20 W/(m K).", "By the fitted force constants, the lowest optical mode at Γ is 75 cm⁻¹, moving the atoms mostly along c, with 96% of its kinetic energy on Bi; and the lowest mode of the waves that double the cell, at L, is 48 cm⁻¹, with 77% of its kinetic energy on Bi, 13% on Ca and 10% on O.", "A separate calculation of its harmonic spectrum, by frozen waves, found no imaginary mode at its own wavevectors.", "The remaining notes are on the crystal's structure and ground state.", "Learned potentials relaxed some other structures of this formula and put them higher, and DFT didn't calculate them, so one may still be lower."]}, "run_times": {"this_property": ["Drawing of randomly displaced supercells: 2 s on 4 vCPUs (Intel Xeon).", "r²SCAN single point, 66 runs: from 9 s (36 atoms, 18 k-points) to 21 s (45 atoms, 3×3×3 k-mesh) on 16 vCPUs (AMD EPYC), summing to 13 min.", "r²SCAN single point, 38 runs: from 14 s (27 atoms, 18 k-points) to 28 s (45 atoms, 9 k-points) on 4 vCPUs (AMD EPYC), summing to 12 min.", "r²SCAN DFPT permittivity and Born charges with their ground state (9 atoms, 150 k-points, further k-points of its own for the field's response): 13 s on 16 vCPUs (AMD EPYC).", "phono3py and FourPhonon, phonon Boltzmann transport with three-phonon scattering and randomly sampled four-phonon processes, after a fit of force constants to given forces (9 atoms, 1,331 three-phonon q-points): 4.2 min on 16 vCPUs (AMD EPYC).", "Together these used 5.5 vCPU-hours."]}}